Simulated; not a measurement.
{"series": "Core levels after a step on bare Cu(111): MoCl₅ loses one Cl after another, the first as it arrives from the gas", "what_changes": "the number of ligands already lost", "about": "These values are gathered from the members' own records, and the series may have further members that aren't given here. A pair of members is compared in the methods that have both. The methods disagree on it if two put it in opposite orders, each by more than any stated margin, and it's otherwise too close to tell if one is within that margin. Signs are counted likewise. A percentage is null where the mean size is within the margin. Agreement between methods doesn't show that they're right.", "quantities": [{"quantity": "Mo 3d5/2 binding energy from the Fermi level, in eV", "methods_and_checks": ["Plane-wave PAW DFT in VASP 6.6.1, as the difference of total energies with and without a core hole, corrected on a surface for the hole's periodic images. Each functional takes the same structure, which r²SCAN+rVV10 in our DFT code relaxed, mostly from a learned potential's proposal. Each element's binding energies are tied to one measured line, so the functionals' agreement on their size shows little, and it's their changes between members that test them. The runs have a frozen core, and on our test molecules r²SCAN's 2p shifts of Al, Si, P and S were on average 6 to 7% larger than all-electron PySCF's, by up to 0.6 eV, and some metals' were off by as large a share or more. A small shift whose initial- and final-state parts nearly cancel can be off by a larger one. A member with unlike atoms of an element gives the sort that its note names. Unless the quantity names an element, that atom can be of another element from one member to the next, as the one that binds comes first. Outside metals each face has its own zero, its vacuum level, so a change of binding energy between faces includes that of their potentials, and spectra wouldn't show it as it stands. Members can differ in their site and coverage, and their own records have the known errors."], "members": [{"member": "0", "note": "3d5/2 of Mo in Cl4Mo, bonded to 4 Cl, and to 3 Cu of the surface; its own record has a doubt; its sort is unchecked against measurements", "r²SCAN": 228.12, "RPBE": 228.02, "PBEsol": 228.0}, {"member": "1", "note": "3d5/2 of Mo in Cl3Mo, bonded to 3 Cl, and to 4 Cu of the surface; its own record has a doubt; its sort is unchecked against measurements", "r²SCAN": 227.89, "RPBE": 227.99, "PBEsol": 228.03}, {"member": "2", "note": "3d5/2 of Mo in Cl2Mo, bonded to 2 Cl, and to 4 Cu of the surface; its own record has a doubt; its sort is unchecked against measurements", "r²SCAN": 227.52, "RPBE": 227.59, "PBEsol": 227.63}], "agreement": {"margin": 0.1, "all methods": {"on_each_member's_sign": {"agree": 3, "disagree": 0}, "on_each_pair's_order": {"agree": 2, "disagree": 0, "too_close_to_tell": 1}}, "RPBE against r²SCAN": {"on_each_member's_sign": {"agree": 3, "disagree": 0}, "on_each_pair's_order": {"agree": 2, "disagree": 0, "too_close_to_tell": 1}, "mean_difference": 0.0233, "mean_absolute_difference_as_percent_of_the_mean_size": 0.0, "mean_absolute_difference_in_changes_between_members_as_percent_of_their_mean_size": 33.3}, "PBEsol against r²SCAN": {"on_each_member's_sign": {"agree": 3, "disagree": 0}, "on_each_pair's_order": {"agree": 2, "disagree": 0, "too_close_to_tell": 1}, "mean_difference": 0.0433, "mean_absolute_difference_as_percent_of_the_mean_size": 0.1, "mean_absolute_difference_in_changes_between_members_as_percent_of_their_mean_size": 43.3}}}, {"quantity": "Cl 2p3/2 binding energy from the Fermi level, in eV", "methods_and_checks": ["Plane-wave PAW DFT in VASP 6.6.1, as the difference of total energies with and without a core hole, corrected on a surface for the hole's periodic images. Each functional takes the same structure, which r²SCAN+rVV10 in our DFT code relaxed, mostly from a learned potential's proposal. Each element's binding energies are tied to one measured line, so the functionals' agreement on their size shows little, and it's their changes between members that test them. The runs have a frozen core, and on our test molecules r²SCAN's 2p shifts of Al, Si, P and S were on average 6 to 7% larger than all-electron PySCF's, by up to 0.6 eV, and some metals' were off by as large a share or more. A small shift whose initial- and final-state parts nearly cancel can be off by a larger one. A member with unlike atoms of an element gives the sort that its note names. Unless the quantity names an element, that atom can be of another element from one member to the next, as the one that binds comes first. Outside metals each face has its own zero, its vacuum level, so a change of binding energy between faces includes that of their potentials, and spectra wouldn't show it as it stands. Members can differ in their site and coverage, and their own records have the known errors."], "members": [{"member": "0", "note": "2p3/2 of Cl, bonded to 3 Cu of the surface; its sort is unchecked against measurements", "r²SCAN": 198.29, "RPBE": 198.35, "PBEsol": 198.38}, {"member": "1", "note": "2p3/2 of Cl, bonded to 3 Cu of the surface; its sort is unchecked against measurements", "r²SCAN": 198.29, "RPBE": 198.35, "PBEsol": 198.37}, {"member": "2", "note": "2p3/2 of Cl, bonded to 3 Cu of the surface; its sort is unchecked against measurements", "r²SCAN": 198.3, "RPBE": 198.37, "PBEsol": 198.39}], "agreement": {"margin": 0.1, "all methods": {"on_each_member's_sign": {"agree": 3, "disagree": 0}, "on_each_pair's_order": {"agree": 0, "disagree": 0, "too_close_to_tell": 3}}, "RPBE against r²SCAN": {"on_each_member's_sign": {"agree": 3, "disagree": 0}, "on_each_pair's_order": {"agree": 0, "disagree": 0, "too_close_to_tell": 3}, "mean_difference": 0.0633, "mean_absolute_difference_as_percent_of_the_mean_size": 0.0, "mean_absolute_difference_in_changes_between_members_as_percent_of_their_mean_size": null}, "PBEsol against r²SCAN": {"on_each_member's_sign": {"agree": 3, "disagree": 0}, "on_each_pair's_order": {"agree": 0, "disagree": 0, "too_close_to_tell": 3}, "mean_difference": 0.0867, "mean_absolute_difference_as_percent_of_the_mean_size": 0.0, "mean_absolute_difference_in_changes_between_members_as_percent_of_their_mean_size": null}}}, {"quantity": "shift from the substrate's own line, of a surface atom that the species has changed, in eV", "methods_and_checks": ["Plane-wave PAW DFT in VASP 6.6.1, as the difference of total energies with and without a core hole, corrected on a surface for the hole's periodic images. Each functional takes the same structure, which r²SCAN+rVV10 in our DFT code relaxed, mostly from a learned potential's proposal. Each element's binding energies are tied to one measured line, so the functionals' agreement on their size shows little, and it's their changes between members that test them. The runs have a frozen core, and on our test molecules r²SCAN's 2p shifts of Al, Si, P and S were on average 6 to 7% larger than all-electron PySCF's, by up to 0.6 eV, and some metals' were off by as large a share or more. A small shift whose initial- and final-state parts nearly cancel can be off by a larger one. A member with unlike atoms of an element gives the sort that its note names. Unless the quantity names an element, that atom can be of another element from one member to the next, as the one that binds comes first. Outside metals each face has its own zero, its vacuum level, so a change of binding energy between faces includes that of their potentials, and spectra wouldn't show it as it stands. Members can differ in their site and coverage, and their own records have the known errors."], "members": [{"member": "0", "note": "2p3/2 of surface Cu bonded to 9 Cu, and to Cl of the species; its sort is unchecked against measurements", "r²SCAN": -0.17, "RPBE": -0.19, "PBEsol": -0.19}, {"member": "1", "note": "2p3/2 of surface Cu bonded to 9 Cu, and to Cl of the species; its sort is unchecked against measurements", "r²SCAN": -0.18, "RPBE": -0.2, "PBEsol": -0.19}, {"member": "2", "note": "2p3/2 of surface Cu bonded to 9 Cu, and to Cl of the species; its sort is unchecked against measurements", "r²SCAN": -0.16, "RPBE": -0.17, "PBEsol": -0.17}], "agreement": {"margin": 0.1, "all methods": {"on_each_member's_sign": {"agree": 3, "disagree": 0}, "on_each_pair's_order": {"agree": 0, "disagree": 0, "too_close_to_tell": 3}}, "RPBE against r²SCAN": {"on_each_member's_sign": {"agree": 3, "disagree": 0}, "on_each_pair's_order": {"agree": 0, "disagree": 0, "too_close_to_tell": 3}, "mean_difference": -0.0167, "mean_absolute_difference_as_percent_of_the_mean_size": 9.8, "mean_absolute_difference_in_changes_between_members_as_percent_of_their_mean_size": null}, "PBEsol against r²SCAN": {"on_each_member's_sign": {"agree": 3, "disagree": 0}, "on_each_pair's_order": {"agree": 0, "disagree": 0, "too_close_to_tell": 3}, "mean_difference": -0.0133, "mean_absolute_difference_as_percent_of_the_mean_size": 7.8, "mean_absolute_difference_in_changes_between_members_as_percent_of_their_mean_size": null}}}]}